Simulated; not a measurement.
{"formula": "C17H13BrClNO", "space_group": "P-1", "property": "Bader charges", "method": {"name": "r²SCAN+rVV10, with Bader's analysis of the density", "program": "our DFT code", "known_error": "In our tests on over 100 crystals, our DFT code's and VASP's mean charges of an element differed by 0.01 e in the median, and by about 0.3 e at most, in perchlorates, where our DFT code's match a calculation with all the electrons."}, "notes": ["Sites are numbered by element in the order of the structure's list, and are given only where an element's atoms differ by 0.05 e or more.", "A Bader charge is not an oxidation state: in a salt it's usually smaller, and in an alloy it also counts how the atoms share the space.", "Our own script averages the atoms' charges, and gives any maximum of the density on a bond between two like atoms of a non-metal or metalloid to those atoms.", "The remaining notes are on the crystal's structure and ground state.", "In a crystal of molecules, the gap in r²SCAN+rVV10 was typically 35 to 45% narrower than by G₀W₀ in our tests."], "structure": {"cell": {"a": 4.718, "b": 10.707, "c": 14.693, "alpha": 110.24, "beta": 97.51, "gamma": 94.37}, "sites": [["C", "2i", 0.0235, 0.1819, 0.0103], ["C", "2i", 0.0385, 0.4492, 0.1289], ["C", "2i", 0.0697, 0.2259, 0.4517], ["C", "2i", 0.0705, 0.3924, 0.3763], ["C", "2i", 0.1223, 0.6497, 0.8508], ["C", "2i", 0.1261, 0.7838, 0.9111], ["C", "2i", 0.1776, 0.6746, 0.6905], ["C", "2i", 0.1808, 0.2831, 0.9916], ["C", "2i", 0.1849, 0.8454, 0.6135], ["C", "2i", 0.1912, 0.4163, 0.0508], ["C", "2i", 0.1957, 0.3418, 0.4467], ["C", "2i", 0.2937, 0.6166, 0.7667], ["C", "2i", 0.3103, 0.7959, 0.6865], ["C", "2i", 0.3145, 0.9651, 0.6079], ["C", "2i", 0.3111, 0.0127, 0.2562], ["C", "2i", 0.4356, 0.1286, 0.2493], ["C", "2i", 0.4405, 0.9667, 0.328], ["H", "2i", 0.0149, 0.0782, 0.9628], ["H", "2i", 0.0486, 0.5543, 0.1738], ["H", "2i", 0.0447, 0.5461, 0.3422], ["H", "2i", 0.1656, 0.1872, 0.506], ["H", "2i", 0.1131, 0.958, 0.2083], ["H", "2i", 0.2498, 0.8626, 0.8966], ["H", "2i", 0.218, 1.0011, 0.5522], ["H", "2i", 0.3125, 0.495, 0.036], ["H", "2i", 0.3435, 0.427, 0.7682], ["H", "2i", 0.33, 0.163, 0.1941], ["H", "2i", 0.3929, 0.3962, 0.4956], ["H", "2i", 0.4272, 0.4534, 0.6714], ["H", "2i", 0.5169, 0.662, 0.7982], ["O", "2i", 0.2013, 0.5094, 0.3761], ["N", "2i", 0.2815, 0.4701, 0.7184], ["Br", "2i", 0.2653, 0.8053, 0.3361], ["Cl", "2i", 0.3613, 0.2415, 0.8914]], "relaxed_in": "r²SCAN+rVV10", "starting_structure": "a measured one from the Crystallography Open Database"}, "values": {"mean_charges_e": {"C": 0.04, "H": 0.16, "O": -1.23, "N": -1.13, "Br": -0.12, "Cl": -0.26}, "charges_of_unlike_sites_e": {"C1": 0.0, "C2": -0.04, "C3": -0.02, "C4": 0.55, "C5": -0.02, "C6": -0.04, "C7": -0.02, "C8": 0.03, "C9": 0.01, "C10": 0.01, "C11": -0.01, "C12": 0.37, "C13": 0.0, "C14": 0.02, "C15": 0.01, "C16": -0.04, "C17": -0.13, "H1": 0.06, "H2": 0.07, "H3": 0.62, "H4": 0.05, "H5": 0.07, "H6": 0.06, "H7": 0.06, "H8": 0.07, "H9": 0.39, "H10": 0.04, "H11": 0.09, "H12": 0.44, "H13": 0.04}, "mean_basin_volumes_Å3": {"C": 10.1, "H": 5.5, "O": 15.5, "N": 13.6, "Br": 36.1, "Cl": 30.7}}, "ground_state": {"method": "r²SCAN+rVV10", "program": "our DFT code", "energy_above_hull_meV_per_atom": 227, "magnetic_order": "none"}, "run_times": {"this_property": ["Our DFT code, r²SCAN+rVV10 single point with Bader charges (68 atoms, 72 k-points): 45 s on 16 vCPUs (AMD EPYC)."]}}